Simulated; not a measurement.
{"formula": "Ag3Cd4", "space_group": "Immm", "property": "electric field gradients and quadrupole couplings", "method": {"name": "r²SCAN", "program": "dft", "known_error": "In our tests on 74 crystals, 83 quadrupole couplings of various elements lay typically 10% from the measured ones, and within 25% four times in five, though small ones can be far off."}, "notes": ["The gradients are for atoms at rest. Vzz is the tensor's principal value of largest size. A site's number counts its element's sites in the structure's order."], "values": {"sites": {"Ag1": {"Vzz_1e21_V_per_m2": 1.81, "asymmetry": 0.27, "Vzz_axis": "along b"}, "Ag2": {"Vzz_1e21_V_per_m2": 1.6, "asymmetry": 0.58, "Vzz_axis": "along b"}, "Cd1": {"Vzz_1e21_V_per_m2": 1.37, "asymmetry": 0.05}, "Cd2": {"Vzz_1e21_V_per_m2": null}}}, "structure": {"cell": {"a": 3.207, "b": 3.683, "c": 22.577}, "sites": [["Ag", "2a", 0, 0, 0], ["Ag", "4i", 0, 0, 0.1404], ["Cd", "4i", 0, 0, 0.2894], ["Cd", "4i", 0, 0, 0.4299]], "relaxed_in": "r²SCAN", "starting_structure": "a calculated one from the Alexandria database"}, "ground_state": {"method": "r²SCAN", "program": "dft", "energy_above_hull_meV_per_atom": 15, "magnetic_order": "none"}, "notes_on_the_results": {"notes": ["In 10²¹ V/m², Vzz comes out as +0.41 (asymmetry 0.58) at Cd2. That isn't given as a value, since it changes much with the k-points.", "At Ag1, a coarser mesh of k-points changes the gradient by 12%.", "At Ag2, a coarser mesh of k-points changes the gradient by 13%.", "By Löwdin's projections, Ag1's d orbitals hold 9.89 electrons, and dxy + dx²−y² − (dxz + dyz)/2 − dz² is 0.00, with z along the axis of Vzz; Ag2's d orbitals hold 9.89 electrons, and dxy + dx²−y² − (dxz + dyz)/2 − dz² is 0.00, with z along the axis of Vzz. These counts move charge from anions to cations, so they compare only between sites with like neighbours, and to about 0.03 electron. A positive imbalance makes Vzz more positive, but uneven p orbitals, which aren't counted, often outweigh it.", "At Cd1, a coarser mesh of k-points may change the gradient by up to a quarter, or by 0.04 × 10²¹ V/m² where it is small."]}, "run_times": {"this_property": ["r²SCAN single point with electric field gradients, 2 runs (7 atoms): 18 s (1,600 k-points) and 33 s (3,125 k-points) on 16 vCPUs (Intel Xeon).", "r²SCAN single point (7 atoms, 800 k-points): 50 s on 4 vCPUs (Intel Xeon).", "Together these used 17 vCPU-minutes."]}}